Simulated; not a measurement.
{"formula": "Bi4Si3O12", "space_group": "I-43d", "property": "the electronic and static permittivities, Born charges and optical vibrations at Γ", "method": {"name": "a repeat of the dielectric response, starting from the crystal as relaxed in r²SCAN", "program": "VASP 6.6.1", "run_in": "r²SCAN", "the_first_calculation_was_run_in": "r²SCAN", "as_run": ["VASP calculated the response to a field from finite fields, and the vibrations at Γ from displacements in r²SCAN, for the crystal as our DFT code relaxed it."], "by_quantity": ["birefringence: r²SCAN, of the electrons alone, at long wavelengths; in size", "refractive index: r²SCAN, of the electrons alone, at long wavelengths"], "the_first_calculation_in_general": "Perturbation theory gives the electronic permittivity and, except in most magnets, the Born charges. Where it can't take the ground state's functional, another stands in. Harmonic vibrations give the ions' part. Against measurements, r²SCAN's electronic permittivity was typically 5% off (HSE06's 2%), at worst 31% high or 66% low, and the top frequency 3%. Across 120 crystals, r²SCAN's static permittivity was typically 4% off below 20, and 21% above. Our DFT code gives the electrons' response and force constants. A repeat uses VASP. Our own scripts take slopes where runs give only forces or Berry phases, impose symmetry and sum rules, find the modes, and apply Gonze and Lee's formulas.", "caveats": ["VASP's response to a field is on a fixed k-mesh, and unlike our DFT code's has no test of its own error."]}, "notes": ["VASP calculated the response to a field from finite fields, and the vibrations at Γ from displacements in r²SCAN, for the crystal as our DFT code relaxed it.", "VASP's response to a field is on a fixed k-mesh, and unlike our DFT code's has no test of its own error. We set its finite fields up to 2.5 times as strong as those from which VASP warns of tunnelling."], "values": {"electronic_permittivity": 3.93, "static_permittivity": 15.4, "refractive_index": 1.982, "birefringence": 0, "lowest_optical_vibration_at_Γ_in_cm⁻¹": 54, "highest_vibration_at_Γ_without_the_longitudinal_shift_in_cm⁻¹": 984, "highest_vibration_at_Γ_with_the_longitudinal_shift_in_cm⁻¹": 994}, "structure": {"cell": {"a": 10.311}, "sites": [["Bi", "16c", 0.0839, 0.0839, 0.0839], ["Si", "12a", 0.375, 0, 0.25], ["O", "48e", 0.038, 0.1179, 0.6903]], "relaxed_in": "r²SCAN", "starting_structure": "a measured one from the Crystallography Open Database"}, "notes_on_the_results": {"notes": ["Electronic permittivity ε∞, with the ions held: 3.93. Well below the gap and above the vibrations, the mean gives a refractive index of 1.982.", "Born charges in e, as means over directions: Bi +4.25 (principal values +3.54, +4.60 and +4.60), Si +3.65 (principal values +3.25, +3.84 and +3.84), O −2.33 (principal values −3.45, −2.37 and −1.16).", "Static permittivity, with the ions free and the cell held: 15.4. Of the 11.5 that the ions add to the mean, 6.91 comes from the vibration at 170 cm⁻¹ (kinetic energy 66% O, 19% Bi and 16% Si), 1.06 from that at 66 cm⁻¹ (90% Bi) and 0.95 from that at 206 cm⁻¹ (90% O). The polar vibrations' mean frequency, weighted by what each adds and taken over inverse squares, is 147 cm⁻¹.", "Optical vibrations at Γ, without the longitudinal shift, run from 54 to 984 cm⁻¹, and number 111. The lowest one's kinetic energy is 85% Bi and 13% O, and the highest one's 61% O and 39% Si. With the field that a long polar wave brings, the highest frequency in any direction is 994 cm⁻¹."]}, "run_times": {"this_calculation": ["VASP, r²SCAN finite-field permittivity and Born charges with their ground state (38 atoms, 3×3×3 k-mesh): 2.3 h on 16 vCPUs (AMD EPYC).", "VASP, r²SCAN forces in one displaced cell for Γ phonons, 12 runs (38 atoms, 3×3×3 k-mesh): 6.5 to 12 min each on 16 vCPUs, summing to 1.7 h.", "Together these used 63 vCPU-hours."]}}